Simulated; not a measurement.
{"formula": "BaCO3", "space_group": "Pmmn", "property": "refractive index and optical absorption", "method": {"name": "r²SCAN by independent particles, moved to HSE06's gap, without excitons, local fields, phonons or spin–orbit coupling", "program": "dft", "known_error": "In our tests on 54 crystals with direct gaps over 1.2 eV, it missed the refractive index measured below the gap by 3% on average, while Abbe numbers were about a quarter too high, and absorption near the edge was often only half the measured."}, "notes": ["Local fields, which are strong in a molecule or a molecular ion, would lower the index most along its bonds, and can halve the birefringence, though they hardly changed a carbonate's.", "The onsets share the error of HSE06's gap. In our tests on 19 crystals other than halides to which it gave over 6 eV, HSE06 missed the measured gap, mostly an edge of absorption, by 0.65 eV on average, and was usually too narrow.", "Coordinates of k are in the reciprocal axes of the conventional cell.", "The remaining notes are on the crystal's structure and ground state.", "The gap in r²SCAN is typically 20 to 30% too narrow, by our tests."], "structure": {"origin_choice": 2, "cell": {"a": 5.188, "b": 5.539, "c": 4.627}, "sites": [["Ba", "2a", 0.25, 0.25, 0.1226], ["C", "2b", 0.25, 0.75, 0.4952], ["O", "2b", 0.25, 0.75, 0.216], ["O", "4e", 0.25, 0.5486, 0.6342]], "relaxed_in": "r²SCAN", "starting_structure": "a calculated one from the Materials Cloud three-dimensional crystals database, as copied in the data set Massive Atomic Diversity"}, "values": {"refractive_index_at_long_wavelengths": 1.74, "electronic_permittivity": 3.03, "refractive_index_at_589_nm": 1.76, "refractive_index_at_589_nm_by_polarisation": {"along a": 1.65, "along b": 1.83, "along c": 1.8}, "birefringence_at_long_wavelengths": 0.162, "birefringence_at_589_nm": 0.171, "abbe_number": 60, "onset_of_direct_absorption_at_1_per_μm_eV": 6.77, "onset_above_band_gap_eV": 0.3, "onset_of_direct_absorption_at_10_per_μm_eV": 7.22, "direct_absorption_at_589_nm_per_μm": 0, "efficiency_of_an_ideal_solar_cell_0.5_μm_thick_by_direct_absorption_percent": 0.0}, "measured": ["Measured on BaCO3 (witherite, Pnma): refractive index 1.6 (powder, pigment, direction-averaged).", "Measured on BaCO3 (Pnma): refractive index 1.6 (pigment).", "Measured on BaCO3 (aragonite type, Pnma): refractive index 1.62 (average over the principal directions).", "Measured on BaCO3 (witherite, Pnma): size of the birefringence 0.148 (single crystal, at 589 nm).", "Measured on BaCO3 (witherite, Pnma): size of the birefringence 0.148 (at 589 nm, gamma minus alpha)."], "ground_state": {"method": "r²SCAN", "program": "dft", "energy_above_hull_meV_per_atom": 47, "magnetic_order": "none"}, "notes_on_the_results": {"notes": ["Every transition is moved up by 1.23 eV, which makes the least direct gap 6.55 eV, as in HSE06. The band gap in HSE06 is 6.47 eV, and without phonons nothing is absorbed between the two.", "The transition across r²SCAN's least direct gap, at a point near k = (0.44, 0, 0.5), is weak: its Kane energy 2|p|²/m is 0.09 eV, as a mean over polarisations (0.00 along a, 0.28 along b and 0.00 along c). That is summed over the 2 transitions within about 0.03 eV of the lowest. The first transition at that point whose mean Kane energy is 1 eV or more lies 1.25 eV higher.", "Some polarisation reaches 1 per μm at 6.66 eV, and at 6.92 eV all of them do, a spread of 0.26 eV. By axis, it is first reached at 6.92 eV along a, 6.66 eV along b and 6.77 eV along c.", "Up to 14 eV, the mean ε₂, smoothed, has peaks of 4.0 at 8.2 eV and 3.1 at 10.7 eV.", "The remaining notes are on the crystal's structure and ground state.", "The crystal lies 47 meV per atom above another structure of this formula, a measured one (COD 9013804) in space group Pnma."]}, "run_times": {"this_property": ["HSE06 single point with band energies (10 atoms, 36 k-points, bands at 9 k-points): 7 s on 16 vCPUs (AMD EPYC).", "r²SCAN single point with independent-particle optics, 2 runs (10 atoms, 120 k-points): 9 s (1 k-point for the optics, 30 empty bands) and 3.6 min (40 empty bands) on 4 vCPUs (AMD EPYC).", "Together these used 17 vCPU-minutes."]}}